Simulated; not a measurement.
{"formula": "TlAlGeO4", "space_group": "P31c", "property": "band gap", "method": {"name": "HSE06, without phonons or spin–orbit coupling, but for the values that name the coupling", "program": "dft", "known_error": "In our tests on 56 compounds of Tl, Pb or Bi, HSE06 without spin–orbit coupling missed the measured gap by 0.5 eV on average, and was usually too wide."}, "notes": ["HSE06's band edges were sought on its k-mesh, at points where the ground state's bands lie at or near their edges, and where its own levels pointed to a narrower gap. So a place that symmetry doesn't fix is usually taken from those bands, and is only rough.", "The change that spin–orbit coupling makes to the gap is from HSE06 made self-consistent with it.", "In our tests on 16 gaps under 4 eV, HSE06 with the coupling was 0.2 eV narrower than measured on average, and it can be 1 eV narrower in an ionic crystal.", "Coordinates of k are in the reciprocal axes of the conventional cell."], "values": {"band_gap_eV": 5.24, "gap_type": "indirect", "valence_top_at": "near k = (0.34, 0.31, 0.02)", "conduction_bottom_at": "M", "least_direct_gap_eV": 5.29, "least_direct_gap_at": "M", "band_gap_with_spin_orbit_eV": 5.05, "least_direct_gap_with_spin_orbit_eV": 5.1}, "structure": {"cell": {"a": 5.313, "c": 9.093}, "sites": [["Tl", "2a", 0, 0, 0], ["Al", "2b", "1/3", "2/3", 0.1847], ["Ge", "2b", "1/3", "2/3", 0.8021], ["O", "2b", "1/3", "2/3", 0.9933], ["O", "6c", 0.001, 0.3798, 0.7436]], "relaxed_in": "r²SCAN", "starting_structure": "a calculated one, made by putting other elements into a structure from the Materials Project or the Crystallography Open Database and relaxing it with the learned potential PET-OMat"}, "ground_state": {"method": "r²SCAN", "program": "dft", "energy_above_hull_meV_per_atom": 5, "band_gap_eV": 4.39, "band_gap_with_spin_orbit_eV": 4.19, "magnetic_order": "none"}, "run_times": {"this_property": ["HSE06 single point with band energies, 2 runs (14 atoms, 32 k-points): 26 s (bands at 1 k-point) and 54 s (bands at 2 k-points) on 16 vCPUs (Intel Xeon).", "HSE06+SOC single point with band energies (14 atoms, 32 k-points, bands at 2 k-points): 3.4 min on 16 vCPUs (Intel Xeon).", "Together these used 76 vCPU-minutes."]}}